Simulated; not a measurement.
{"formula": "KCaLaCl6", "space_group": "P-31c", "property": "spin–orbit splittings at the band edges", "method": {"name": "r²SCAN with spin–orbit coupling", "program": "dft", "known_error": "In our tests on 11 semiconductors with no atom heavier than tellurium, r²SCAN's split-off energies were typically 5% under the measured ones (in Carrier and Wei, arXiv:cond-mat/0403409), while its gaps are usually too narrow, and its spin splittings have had only one test against measurement (Sakano et al., arXiv:1205.3005)."}, "notes": ["The bands, and so the gap, were made self-consistent with spin–orbit coupling, with no atom moved.", "The crystal has an inversion, which with time reversal keeps every level twofold, so no band's spins are split.", "Coordinates of k are in the reciprocal axes of the conventional cell.", "The remaining notes are on the crystal's structure and ground state.", "The gap of a halide in r²SCAN+rVV10 is typically 25 to 35% too narrow, by our tests."], "values": {"r²SCAN_gap_without_the_coupling_eV": 5.19, "r²SCAN_gap_with_the_coupling_eV": 5.11, "valence_top_at": "Γ", "conduction_bottom_at": "near k = (0.33, 0, 0)", "valence_spin_splitting_meV": 0, "valence_spin_splitting_coefficient_α_eV_Å": 0, "conduction_spin_splitting_meV": 0, "conduction_spin_splitting_coefficient_α_eV_Å": 0}, "structure": {"cell": {"a": 7.241, "c": 12.659}, "sites": [["K", "2b", 0, 0, 0], ["Ca", "2c", "1/3", "2/3", 0.25], ["La", "2d", "2/3", "1/3", 0.25], ["Cl", "12i", 0.0069, 0.3673, 0.1305]], "relaxed_in": "r²SCAN+rVV10", "starting_structure": "a calculated one from the Alexandria database"}, "ground_state": {"method": "r²SCAN+rVV10", "program": "dft", "energy_above_hull_meV_per_atom": 73, "magnetic_order": "none"}, "notes_on_the_results": {"notes": ["Without the coupling, neither edge is a threefold level that lies clear of the other bands, so no split-off energy is given."]}, "run_times": {"this_property": ["r²SCAN single point, 2 runs (18 atoms): 8 s (32 k-points) and 11 s (75 k-points) on 4 vCPUs (AMD EPYC).", "r²SCAN single point with band energies (18 atoms, 32 k-points, bands at 25 k-points): 8 s on 16 vCPUs (AMD EPYC).", "r²SCAN single point with band energies (18 atoms, 32 k-points, bands at 10 k-points): 13 s on 4 vCPUs (AMD EPYC).", "r²SCAN+SOC single point with band energies (18 atoms, 32 k-points, with a search for the band edges over many further k-points): 15 s on 16 vCPUs (Intel Xeon).", "Together these used 8.3 vCPU-minutes."]}}